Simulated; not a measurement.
{"formula": "Sc5Ni2As", "space_group": "I4/mcm", "property": "magnetic ground state among collinear orders", "method": {"name": "r²SCAN", "program": "dft", "known_error": "On metals of V to Ni other than oxides and halides in our tests, it told rightly whether a magnet has a net moment or is an antiferromagnet in 82 of 96, made strong magnets' net moments 14% too large on average, and gave moments to 13 of 22 that have no magnetic order. Its competing phases and elements may have used any of our builds. Put on one zero, their energies agreed within 0.13 meV per atom in nine of ten, but about one magnetic run in fifty ended in another state."}, "values": {"magnetic_order": "none", "kind_of_order_is_decided_in_this_method": true, "net_moment_μB_per_formula_unit": 0.0}, "structure": {"cell": {"a": 6.807, "c": 12.827}, "sites": [["Sc", "4c", 0, 0, 0], ["Sc", "16l", 0.1596, 0.6596, 0.1442], ["Ni", "8h", 0.3679, 0.8679, 0], ["As", "4a", 0, 0, 0.25]], "relaxed_in": "r²SCAN", "starting_structure": "a calculated one from the Alexandria database"}, "ground_state": {"method": "r²SCAN", "program": "dft", "energy_above_hull_meV_per_atom": 16}, "notes_on_the_results": {"notes": ["No lower state came from starting with parallel or opposed spins."]}}